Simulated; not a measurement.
{"formula": "BaCa2MgSi2O8", "space_group": "P-3m1", "property": "Seebeck coefficient against doping and temperature", "of": {"carriers": "electrons"}, "method": {"name": "Boltzmann equation at a constant relaxation time, on r²SCAN's bands with spin–orbit coupling", "program": "The DFT code and BoltzTraP2 26.3.1", "known_error": "In our only tests with gaps over 1 eV in r²SCAN, on three oxides and TiCoSb, whose gaps reach 2.2 eV, it fell short of all 14 measured coefficients, typically by a third."}, "notes": ["BoltzTraP2 interpolated the bands from 112 k-points that symmetry leaves distinct, and misses further points near the edges by about 1 meV.", "Each mass is that of one parabolic band with as many electrons and the same conductivity or Seebeck coefficient.", "The values without an axis are for grains of all orientations side by side.", "While one sign of carrier conducts, the coefficient depends on how the relaxation time changes with energy, and not on its length. The second set of values has scattering in proportion to the density of states, which in doped crystals missed measurements by more, nearly always falling short, and sometimes had the wrong sign.", "Doping only moves the Fermi level in the static crystal's bands, which is crude at 10²¹ per cm³. Phonon drag and polarons are left out, and whether the crystal can be so doped or so heated isn't calculated.", "The remaining notes are on the crystal's structure and ground state.", "The gap in r²SCAN is typically 20 to 30% too narrow, by our tests."], "caution": "Some of these results are doubtful; see the notes after them.", "values": {"net_doping_per_cm3": [1e+18, 1e+19, 1e+20, 1e+21], "seebeck_coefficient_microvolt_per_K": {"300 K": [-392, -202, -64, null], "600 K": [-483, -288, -118, null], "900 K": [-542, -346, -168, -96]}, "seebeck_coefficient_with_scattering_by_density_of_states_microvolt_per_K": {"300 K": [-342, -160, -40, null], "600 K": [-432, -239, -79, null], "900 K": [-484, -288, -109, 40]}, "seebeck_coefficient_by_axis_microvolt_per_K": {"a": {"300 K": [-392, -202, -64, null], "600 K": [-483, -288, -118, null], "900 K": [-542, -346, -167, -94]}, "c": {"300 K": [-391, -201, -62, null], "600 K": [-482, -286, -118, null], "900 K": [-542, -346, -170, -99]}}, "conductivity_over_relaxation_time_1e18_per_ohm_m_s": {"300 K": [0.062, 0.61, 5.8, null], "600 K": [0.06, 0.6, 5.7, null], "900 K": [0.057, 0.56, 5.3, 33]}, "conductivity_over_relaxation_time_by_axis_1e18_per_ohm_m_s": {"a": {"300 K": [0.069, 0.68, 6.5, null], "600 K": [0.067, 0.66, 6.4, null], "900 K": [0.063, 0.63, 6.0, 36]}, "c": {"300 K": [0.048, 0.48, 4.4, null], "600 K": [0.046, 0.46, 4.3, null], "900 K": [0.043, 0.43, 4.1, 26]}}, "fermi_level_above_the_conduction_band_bottom_eV": {"300 K": [-0.05, 0.02, 0.16, null], "600 K": [-0.16, -0.03, 0.15, null], "900 K": [-0.29, -0.11, 0.12, 0.47]}, "conductivity_mass_in_electron_masses": {"300 K": [0.46, 0.46, 0.49, null], "600 K": [0.47, 0.47, 0.49, null], "900 K": [0.5, 0.5, 0.53, 0.86]}, "seebeck_mass_in_electron_masses": {"300 K": [0.45, 0.45, 0.47, null], "600 K": [0.46, 0.46, 0.48, null], "900 K": [0.49, 0.49, 0.52, 1.1]}, "highest_power_factor_over_relaxation_time_1e10_W_per_m_K2_s": {"300 K": 3.9, "600 K": 15, "900 K": 30}, "doping_at_that_power_factor_per_cm3": {"300 K": 8e+20, "600 K": 1e+21, "900 K": 1e+21}, "seebeck_coefficient_at_that_power_factor_microvolt_per_K": {"300 K": -36, "600 K": -68, "900 K": -96}, "with_a_coefficient_of_at_least_100_microvolt_per_K": {"highest_power_factor_over_relaxation_time_1e10_W_per_m_K2_s": {"300 K": 2.8, "600 K": 8.0, "900 K": 22}, "doping_at_that_power_factor_per_cm3": {"300 K": 3e+19, "600 K": 9e+19, "900 K": 5e+20}, "seebeck_coefficient_at_that_power_factor_microvolt_per_K": {"300 K": -131, "600 K": -127, "900 K": -100}}, "gap_of_these_bands_eV": 5.69}, "structure": {"cell": {"a": 5.433, "c": 6.773}, "sites": [["Ba", "1a", 0, 0, 0], ["Ca", "2d", "1/3", "2/3", 0.3449], ["Mg", "1b", 0, 0, 0.5], ["Si", "2d", "1/3", "2/3", 0.7773], ["O", "2d", "1/3", "2/3", 0.0147], ["O", "6i", 0.1754, 0.8246, 0.6769]], "relaxed_in": "r²SCAN", "starting_structure": "a calculated one from the Alexandria database"}, "ground_state": {"method": "r²SCAN", "program": "dft", "energy_above_hull_meV_per_atom": 18, "magnetic_order": "none"}, "notes_on_the_results": {"notes": ["The bands have a gap of 5.69 eV, against a gap of 5.68 eV without spin–orbit coupling.", "Within 0.3 eV of their bottom, the conduction bands have minima at Γ (one valley).", "A null Seebeck coefficient at one doping is where the Fermi level would lie over 0.5 eV beyond the gap, which wasn't calculated.", "The highest power factor is sought among the dopings of 10¹⁷ to 10²¹ per cm³ that give the coefficient the carriers' own sign, and leave the Fermi level within 0.5 eV of the gap. At 300, 600 and 900 K it is still rising at one of those limits. At 300, 600 and 900 K its coefficient is under 100 μV/K in size, so the carriers' own conduction of heat would leave a poor thermoelectric.", "The remaining notes are on the crystal's structure and ground state.", "The crystal lies 18 meV per atom above another structure of this formula, a measured one (COD 1544333) in space group P-3."]}, "run_times": {"this_property": ["r²SCAN+SOC single point with band energies, 3 runs (14 atoms, 72 k-points): from 9 s (bands at 18 k-points) to 15 s (bands at 80 k-points) on 16 vCPUs (Intel Xeon), summing to 36 s.", "BoltzTraP2, band interpolation and Boltzmann transport (14 atoms, 14 bands, 112 irreducible k-points): 5 s on 4 vCPUs (AMD EPYC).", "BoltzTraP2, band interpolation and search for valleys (14 atoms, 14 bands, 112 irreducible k-points): 4 s on 4 vCPUs (AMD EPYC).", "Together these used 10 vCPU-minutes."]}}